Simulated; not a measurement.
{"series": "Nb(CH3)3Cl2* → Nb(CH2)(CH3)2Cl2* + H* on NbSi₂(10-12)", "what_changes": "the layer that covers the face", "about": "These values are gathered from the members' own records, and the series may have further members that aren't given here. A pair of members is compared in the methods that have both. The methods disagree on it if two put it in opposite orders, each by more than any stated margin, and it's otherwise too close to tell if one is within that margin. Signs are counted likewise. A percentage is null where the mean size is within the margin. Agreement between methods doesn't show that they're right.", "quantities": [{"quantity": "the top above the free molecule, in eV", "methods_and_checks": ["Plane-wave PAW DFT. rev-vdW-DF2 made the structures and vibrations, from starts that learned potentials proposed, and r²SCAN+rVV10, optB88-vdW and RPBE are single points on those structures. optB88-vdW is close kin to rev-vdW-DF2, so their agreement shows little. RPBE has no dispersion, so it binds large fragments too weakly, to the slab and to each other. A star marks what is adsorbed. Energies are electronic, with no zero-point energy unless they say so. PET-MAD ran with D3 dispersion. A covered cell keeps its whole layer, and no barrier to getting through that is counted. Against 15 barriers of small molecules on Ru, Rh, Ir and NiAl, derived from measurements (three are those of functionals that match molecular beams, one of them RPBE), the mean absolute error was 0.41 eV (46% of the mean size) in rev-vdW-DF2, 0.50 (55%) in r²SCAN+rVV10, 0.35 (39%) in optB88-vdW and 0.16 (18%) in RPBE. On average rev-vdW-DF2 put the 7 from the gas 0.56 eV (77%) too low, the 5 splittings on the surface 0.29 eV (31%) too low and the 3 recombinations 0.28 eV (22%) too high. In rev-vdW-DF2, 29 differences between them of over 0.2 eV (0.87 on average) were 58% off, and 86% had the right sign. So rev-vdW-DF2 missed our pass mark (0.2 eV and 25%, with differences under 50% off and 85% right in sign). RPBE met it. Trends between faces are barely tested. No measured case had a halogen, a precursor or a large ligand, or was on Mo or a silicide. That check is of clean faces. Among spectators only two values were checked, water's binding among O on Ru and CO's barrier to burning among O on Rh (with 0.44 of a layer, against the measured 0.5), and the mean absolute error was 0.18 eV (20% of the mean size) in rev-vdW-DF2, 0.33 (37%) in r²SCAN+rVV10, 0.18 (21%) in optB88-vdW and 0.27 (30%) in RPBE. These are too few for a pass."], "members": [{"member": "none", "rev-vdW-DF2": -1.23, "r²SCAN+rVV10": -1.15, "optB88-vdW": -1.07, "RPBE": 0.92}, {"member": "N(CH3)2*, 5 in the cell, or 3.3 a nm²", "note": "Its own record lists doubts. ", "rev-vdW-DF2": -0.4, "r²SCAN+rVV10": -0.43, "optB88-vdW": -0.28, "RPBE": 2.51}, {"member": "I*, 8 in the cell, or 5.2 a nm²", "rev-vdW-DF2": 0.65, "r²SCAN+rVV10": 0.6, "optB88-vdW": 0.57, "RPBE": 2.14}, {"member": "CH3*, 10 in the cell, or 6.5 a nm²", "note": "Its own record lists doubts. ", "rev-vdW-DF2": 0.45, "r²SCAN+rVV10": 0.62, "optB88-vdW": 0.47, "RPBE": 3.5}, {"member": "Cl*, 12 in the cell, or 7.8 a nm²", "note": "Its own record lists doubts. ", "rev-vdW-DF2": 1.21, "r²SCAN+rVV10": 1.35, "optB88-vdW": 1.37, "RPBE": 4.53}, {"member": "H*, 15 in the cell, or 9.8 a nm²", "note": "Its own record lists doubts. ", "rev-vdW-DF2": -0.53, "r²SCAN+rVV10": -0.26, "optB88-vdW": -0.38, "RPBE": 1.75}, {"member": "Si*, 21 in the cell, or 13.7 a nm²", "note": "Its own record lists doubts. ", "rev-vdW-DF2": 0.43, "r²SCAN+rVV10": 0.5, "optB88-vdW": 0.24, "RPBE": 1.38}, {"member": "Nb*, 26 in the cell, or 16.9 a nm²", "note": "On the lowest proposed path DFT couldn't converge this step's saddle, so the barrier is only an estimate, which may be too high or too low. Its own record lists doubts.", "rev-vdW-DF2": -5.09, "r²SCAN+rVV10": -5.32, "optB88-vdW": -4.91, "RPBE": -2.77}], "agreement": {"margin": 0.05, "all methods but RPBE": {"on_each_member's_sign": {"agree": 8, "disagree": 0}, "on_each_pair's_order": {"agree": 25, "disagree": 1, "too_close_to_tell": 2}}, "all methods": {"on_each_member's_sign": {"agree": 5, "disagree": 3}, "on_each_pair's_order": {"agree": 22, "disagree": 5, "too_close_to_tell": 1}}, "r²SCAN+rVV10 against rev-vdW-DF2": {"on_each_member's_sign": {"agree": 8, "disagree": 0}, "on_each_pair's_order": {"agree": 25, "disagree": 1, "too_close_to_tell": 2}, "mean_difference": 0.0525, "mean_absolute_difference_as_percent_of_the_mean_size": 10.4, "mean_absolute_difference_in_changes_between_members_as_percent_of_their_mean_size": 8.9}, "optB88-vdW against rev-vdW-DF2": {"on_each_member's_sign": {"agree": 8, "disagree": 0}, "on_each_pair's_order": {"agree": 27, "disagree": 0, "too_close_to_tell": 1}, "mean_difference": 0.065, "mean_absolute_difference_as_percent_of_the_mean_size": 10.6, "mean_absolute_difference_in_changes_between_members_as_percent_of_their_mean_size": 7.4}, "RPBE against rev-vdW-DF2": {"on_each_member's_sign": {"agree": 5, "disagree": 3}, "on_each_pair's_order": {"agree": 23, "disagree": 4, "too_close_to_tell": 1}, "mean_difference": 2.31, "mean_absolute_difference_as_percent_of_the_mean_size": 184.9, "mean_absolute_difference_in_changes_between_members_as_percent_of_their_mean_size": 46.6}}}]}